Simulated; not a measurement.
{"formula": "Mn2Pd5Zn", "space_group": "Pbam", "property": "orbital make-up of the electronic states", "method": {"name": "r²SCAN, with Löwdin's projections of the states", "program": "our DFT code", "known_error": "In our tests on 61 crystals, our DFT code and VASP agreed within 0.05 eV on a centre and 1 point on a share nine times in ten, but another choice of orbitals often changes a share by 10 to 60% of itself, and typically moves a centre by 0.1 eV, or by 0.3 for an early metal's d and 0.7 for a metal's p."}, "notes": ["Our DFT code projects the states on free atoms' orbitals, made orthogonal by Löwdin's method, and our own script averages over energy, so counts and shares are approximate.", "A shell's centre is the mean energy of the middle 80% of its filled states, over all its element's atoms, and its marks are the means around their 10% and 90% points. Its count includes its share of the bonds, so a formally empty shell has one too.", "In our tests against measurement (in arXiv:1505.05245 and arXiv:2007.11150), r²SCAN put the d states of Zn and Cd 1.6 to 3.2 eV too high.", "Energies are from the Fermi level, and states are counted down to −12 eV, or −17 for Zn 3d. A shell may have gaps between its marks, so its centre is a mean and needn't be a level. Weight in a distant band can pull a mark far out, and the centre too.", "Densities of states are of both spins, and are converged to about 5%, except beside narrow peaks and in dips. Those at the Fermi level are averaged over about 0.1 eV, so beside a steep edge they take in its tail.", "The remaining notes are on the crystal's structure and ground state.", "r²SCAN can give a metal moments that are too large, or that the real one lacks, and can choose the wrong order."], "caution": "Some of these results are doubtful; see the notes after them.", "structure": {"cell": {"a": 5.419, "b": 10.694, "c": 4.035}, "sites": [["Mn", "4g", 0.1942, 0.1355, 0], ["Pd", "2b", 0, 0, 0.5], ["Pd", "4g", 0.1981, 0.3883, 0], ["Pd", "4h", 0.0633, 0.743, 0.5], ["Zn", "2d", 0, 0.5, 0.5]], "relaxed_in": "r²SCAN", "starting_structure": "a calculated one from the Alexandria database"}, "values": {"filled_shells": {"Mn 3d": {"electrons_per_atom": 5.4, "centre_eV": -3.02, "lower_mark_eV": -4.7, "upper_mark_eV": -1.2}, "Pd 4d": {"electrons_per_atom": 9.5, "centre_eV": -2.81, "lower_mark_eV": -4.7, "upper_mark_eV": -1.0}, "Zn 3d": {"electrons_per_atom": 10.0, "centre_eV": -7.05, "lower_mark_eV": -7.1, "upper_mark_eV": -6.3}}, "states_at_the_fermi_level_per_eV_per_atom": 0.24, "mean_states_per_eV_per_atom_in_ranges_from_the_fermi_level": {"−1.5 to 0 eV": 1.02, "−0.3 to 0 eV": 0.28, "0 to 0.3 eV": 0.23, "0 to 1.5 eV": 0.28}, "shares_at_the_fermi_level_percent": {"Pd 4d": 33, "Mn 3d": 17, "the rest": 50}, "states_at_the_fermi_level_per_eV_per_atom_of_its_element": {"Mn 3d": 0.16, "Pd 4d": 0.12, "Zn 3d": 0.003}}, "ground_state": {"method": "r²SCAN", "program": "our DFT code", "energy_above_hull_meV_per_atom": 0, "magnetic_order": "ferromagnetic"}, "notes_on_the_results": {"notes": ["Within 1.5 eV of the Fermi level the density of states, per eV and atom and averaged over about 0.1 eV, is highest (1.69) at −0.90 eV. Within 1.5 eV of the Fermi level it is lowest (0.18) at +0.80 eV.", "The rest of the states lies in shells that aren't named, such as most elements' outer s, or in no orbital, as between the atoms. At the Fermi level it is so large that the named shells are a poor description. Most metals' empty p shells aren't projected on, so their neighbours' counts and shares take in part of that weight."]}, "run_times": {"this_property": ["Our DFT code, r²SCAN single point with density of states (16 atoms, 252 k-points, 1,152-point k-mesh for the density of states, spin-polarised): 2.9 min on 16 vCPUs (Intel Xeon)."]}}